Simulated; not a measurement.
{"formula": "La3SnO", "space_group": "C2/m", "property": "relaxed structure and formation energy", "method": {"name": "r²SCAN+rVV10", "program": "dft"}, "notes": ["The values with spin–orbit coupling rest on a further run, with no atom moved. All the others leave it out.", "The hull is built from a list of measured and predicted phases of these elements, in the same method. Most of those were relaxed by a learned potential and then loosely by DFT, which in a few left the potential's cell as it was.", "The states at the Fermi level are averaged over about 0.1 eV.", "A label such as La1 counts that element's sites, in the structure's order.", "The formation energy is relative to double hcp La, grey Sn and O₂ molecules."], "structure": {"cell": {"a": 14.555, "b": 4.82, "c": 8.931, "beta": 111.72}, "sites": [["La", "2a", 0, 0, 0], ["La", "2c", 0, 0, 0.5], ["La", "4i", 0.2512, 0, 0.3584], ["La", "4i", 0.3341, 0, 0.0052], ["Sn", "4i", 0.4391, 0, 0.7129], ["O", "4i", 0.1849, 0, 0.0738]], "relaxed_in": "r²SCAN+rVV10", "before_relaxation": {"source": "a calculated one from the Alexandria database", "space_group": "C2/m", "cell": {"a": 14.607, "b": 4.847, "c": 8.995, "beta": 111.94}, "sites": [["La", "2a", 0, 0, 0], ["La", "2c", 0, 0, 0.5], ["La", "4i", 0.2512, 0, 0.3563], ["La", "4i", 0.3344, 0, 0.0042], ["Sn", "4i", 0.4387, 0, 0.7117], ["O", "4i", 0.1854, 0, 0.073]]}}, "values": {"formation_energy_eV_per_atom": -1.631, "energy_above_hull_meV_per_atom": 93, "cohesive_energy_eV_per_atom": 5.43, "band_gap_eV": 0.0, "states_at_fermi_level_per_eV_per_atom": 0.62, "unenhanced_sommerfeld_coefficient_mJ_per_K2_per_mol_of_atoms": 1.47, "density_g_per_cm3": 6.29, "volume_Å3_per_atom": 29.1, "magnetic_order": "none", "formation_energy_with_spin_orbit_eV_per_atom": -1.633, "band_gap_with_spin_orbit_eV": 0.0, "states_at_fermi_level_with_spin_orbit_per_eV_per_atom": 0.62, "dimensions_of_bonding": 3, "is_polar": false, "nearest_neighbours_Å": {"La–O": 2.36, "La–Sn": 3.33}, "neighbours": {"La1": "2 O at 2.52 Å (180° apart), 4 Sn at 3.39 Å and 6 La (4 at 3.42 and 2 at 3.87 Å)", "La2": "4 Sn at 3.38 Å and 4 La at 4.14 Å", "La3": "1 O at 2.36 Å, 3 Sn (1 at 3.33 and 2 at 3.55 Å) and 8 La at 3.50 to 4.14 Å", "La4": "3 O (1 at 2.47 and 2 at 2.50 Å), 2 Sn at 3.33 and 3.48 Å and 7 La at 3.41 to 3.86 Å", "Sn": "9 La at 3.33 to 3.55 Å", "O": "5 La at 2.36 to 2.52 Å [OLa₅ square pyramid]"}, "lowest_mixture_of_other_formulas": [{"formula": "La5Sn3O", "space_group": "I4/mcm", "share_of_atoms": 0.36, "formation_energy_eV_per_atom": -1.453, "structure_is_by_analogy": true}, {"formula": "LaO", "space_group": "Fm-3m", "share_of_atoms": 0.32, "formation_energy_eV_per_atom": -3.13, "structure_is_from": "the Materials Project"}, {"formula": "La3Sn", "space_group": "Pm-3m", "share_of_atoms": 0.32, "formation_energy_eV_per_atom": -0.581, "structure_is_from": "the Materials Project"}], "energy_above_that_mixture_meV_per_atom": 80}, "notes_on_the_results": {"notes": ["DFT reaches this structure both by itself and after a learned potential has taken the relaxation's first steps. No distortion of lower symmetry was looked for, except any that an order of spins or orbitals brings, so the crystal may be unstable against one.", "Through its 2 O, La1 shares corners with 8 La (La–O–La 86 to 153°). Through its 1 O, La3 shares corners with 4 La (La–O–La 103 to 105°). Through its 3 O, La4 shares edges with 2 La, and corners with 8 La (La–O–La 86 to 153°). That count leaves out Sn.", "The crystal lies 93 meV per atom above another structure of this formula, one from Alexandria in space group Pm-3m. That structure has a formation energy of −1.724 eV per atom and 25.6 Å³ per atom, and is listed with 5 atoms in its primitive cell. On its own mesh of k-points, that structure's gap is zero in r²SCAN+rVV10.", "No lower state came from starting with parallel spins. The relaxation ended with a net 0.22 μB in its cell of 10 atoms, which counts as only a trace, so the final run had no spin."], "on_the_method": {"known_error": "On compounds with a large volume per atom in our tests, it missed measured formation enthalpies by 0.06 eV per atom and volumes by 1.7% on average. Its competing phases and elements may have used any of our builds. Put on one zero, their energies agreed within 0.13 meV per atom in nine of ten, but about one magnetic run in fifty ended in another state."}}, "run_times": {"relaxation_and_ground_state": ["The learned potential PET-MAD, first guess at the structure, which DFT may not use (10 atoms): 9 s on 4 vCPUs (Intel Xeon).", "r²SCAN+rVV10 single point, 3 runs (10 atoms): from 22 s (108 k-points, light settings) to 41 s (36 k-points, spin-polarised) on 4 vCPUs (Intel Xeon), summing to 1.7 min.", "r²SCAN+rVV10 single point, 3 runs (10 atoms): from 9 s to 33 s (both of those: 108 k-points, spin-polarised, light settings) on 16 vCPUs, summing to 71 s.", "r²SCAN+rVV10 relaxation, 4 runs (10 atoms, spin-polarised): from 32 s (60 k-points, 5 steps) to 4.0 min (144 k-points, 8 steps) on 16 vCPUs (Intel Xeon), summing to 7.7 min.", "r²SCAN+rVV10 single point with band energies (10 atoms, 200 k-points, bands at 238 k-points): 50 s on 16 vCPUs (Intel Xeon).", "r²SCAN+rVV10 single point with density of states (10 atoms, 72 k-points, 576-point k-mesh for the density of states): 9 s on 16 vCPUs (AMD EPYC).", "r²SCAN+rVV10+SOC single point with density of states (10 atoms, 72 k-points, 576-point k-mesh for the density of states): 58 s on 16 vCPUs (AMD EPYC).", "Together these used 3.0 vCPU-hours."]}}